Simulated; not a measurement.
{"material": "amorphous La₀.₆B₀.₄O₁.₅ on monolayer WS₂", "family": "amorphous insulators on monolayer channels", "design": {"channel": "WS2", "host": "La", "guest": "B", "share": 0.4, "nitrogen": 0}, "what": "one periodic stack of amorphous La₀.₆B₀.₄O₁.₅ and monolayer WS₂, with two interfaces", "formula": "La28W12B18H8O73S24", "method": "A stack is periodic, with one perfect trigonal prismatic sheet of 12 formula units between the two faces of a film of the insulator. The film was melted and quenched alone by the learned potential PET-MAD, with every mass set to 25 u, and four hydrogens on each face, which extra anions balance (two H₂O in an oxide). Restraints kept it within 21 Å, the anions apart, and each hydrogen on an anion near its face. That potential, with D3's dispersion, laid the sheet on the film and set the stack's height. Then r²SCAN+rVV10 relaxed its atoms for up to about eight steps at Γ, and r²SCAN at one other k-point lined up the sheet and the film's middle by the potentials at their atoms. The insulator's edges are medians over 6 cells of the glass alone, which PET-MAD quenched and r²SCAN relaxed. They are from PBE0 with 1/ε∞ of exact exchange, in one snapshot of PET-MAD's zero-point and 300 K vibrations. The sheet is cut from the 2H crystal, as r²SCAN+rVV10 relaxes that. Its edges are the free sheet's in HSE06, each moved as spin–orbit coupling moves r²SCAN's. The code is our DFT code, but for the crystal, the spin–orbit shifts and the glass's ε∞, which are VASP's.", "check_against_measurements": {"summary": "This method failed its check, against 20 barriers for holes by photoemission on MoS₂ and WS₂ of one or more layers. A change of insulator was 1.31 eV off (root mean square), where 0.5 was allowed and predicting no change gives 1.28. The values were 1.0 eV off, and the worst, one each of TiO₂ and ZnO, 2.5 eV. Three changes of channel on silica were 0.95 eV off, against 0.57. Six conduction edges by internal photoemission were from 0.4 eV too low to 1.4 eV too high. These figures are from before hydrogen was tethered to the anions in the melt. The channel's gap, which the barrier for electrons subtracts, is unchecked, as are the density, the permittivity and the bonds.", "properties": {}}, "caveats": ["The barriers rest on the dipoles of the film's faces, which the potential and the assumed amount of hydrogen set, and the standard errors leave that out. The potential feels no long-range field, and nothing keeps a film unpolarised. So a stack's barriers are for the film's middle, between faces whose own can differ by 2 eV. An insulator that is grown on a sheet may meet it quite differently, and its screening of the sheet's gap isn't included.", "A stack has a gap if r²SCAN gives it over 0.3 eV at its one k-point. The others are averaged in, and the mean is unsound if they are the majority.", "By our own rule, a cell is partly crystallised if its cations' strongest Bragg peak is over half a perfect crystal's. Glassy ones have 0.15 to 0.4 of it, and some lie between.", "The hybrid's gaps of these glasses can miss those of real films by about 2 eV either way. Silica's is 9.9 eV against a measured 8.9 (Afanas'ev and Stesmans, 2000).", "The quick quench leaves defects in some films, such as molecules of water, or silicon with under four anions."], "this_stack": {"electron_barrier_ev": 4.16, "hole_barrier_ev": 0.158, "r2scan_gap_at_one_k_point_ev": 1.328}, "mean_of_all_stacks": {"electron_barrier_ev": 3.421, "hole_barrier_ev": 0.895, "percent_with_a_gap": 100.0}, "partly_crystallised": false, "strongest_bragg_peak_of_the_cations": 0.203, "closest_pair_across_without_hydrogen": {"atoms": "S–O", "angstrom": 2.89}, "hydrogens_on_no_anion": 0, "oxygens_with_two_or_more_hydrogens": 1, "quench_ps": 15.0, "structure_from_learned_potential": {"lattice_angstrom": [[10.97, 0.0, 0.0], [-5.485, 9.5, 0.0], [0.0, 0.0, 25.622]], "sites_fractional": [["W", 0.1671, 0.6594, 0.0762], ["S", 0.8337, 0.3273, 0.015], ["S", 0.8333, 0.3258, 0.1372], ["W", 0.3338, 0.9927, 0.0763], ["S", 0.0, 0.6594, 0.0155], ["S", 0.0009, 0.6607, 0.1377], ["W", 0.1673, 0.1603, 0.0761], ["S", 0.835, 0.8271, 0.0146], ["S", 0.8338, 0.8268, 0.1369], ["W", 0.332, 0.4922, 0.0745], ["S", 0.0004, 0.1601, 0.0154], ["S", 0.0003, 0.16, 0.1367], ["W", 0.5006, 0.8271, 0.0748], ["S", 0.1654, 0.4932, 0.0146], ["S", 0.1682, 0.493, 0.1367], ["W", 0.5, 0.3265, 0.076], ["S", 0.1673, 0.9928, 0.0154], ["S", 0.1666, 0.9937, 0.1371], ["W", 0.6693, 0.6601, 0.0754], ["S", 0.3334, 0.3254, 0.0143], ["S", 0.3337, 0.3291, 0.1358], ["W", 0.8339, 0.9926, 0.0757], ["S", 0.5023, 0.6607, 0.0147], ["S", 0.4996, 0.6583, 0.1341], ["W", 0.6672, 0.1602, 0.0757], ["S", 0.3328, 0.8262, 0.0147], ["S", 0.3359, 0.8265, 0.1368], ["W", 0.8334, 0.4928, 0.0766], ["S", 0.4997, 0.1596, 0.0151], ["S", 0.5003, 0.1598, 0.1372], ["W", 0.0001, 0.8264, 0.0761], ["S", 0.6672, 0.4921, 0.015], ["S", 0.6659, 0.4932, 0.1371], ["W", 1.0, 0.3271, 0.076], ["S", 0.6676, 0.994, 0.014], ["S", 0.666, 0.992, 0.1357], ["O", 0.2649, 0.7244, 0.7932], ["La", 0.7405, 0.4894, 0.5144], ["O", 0.2022, 0.5876, 0.6609], ["O", 0.7354, 0.4798, 0.6071], ["La", 0.057, 0.8912, 0.2634], ["B", 0.0047, 0.7745, 0.5742], ["La", 0.5361, 0.9725, 0.2512], ["B", 0.1285, 0.4308, 0.3689], ["O", 0.1441, 0.7793, 0.3327], ["La", 0.7015, 0.4432, 0.7612], ["O", 0.848, 0.6432, 0.2839], ["B", 0.8672, 0.2874, 0.85], ["O", 0.9757, 0.4609, 0.5322], ["O", 0.1108, 0.0631, 0.4865], ["O", 0.4755, 0.3804, 0.5314], ["B", 0.5041, 0.1223, 0.714], ["O", 0.9997, 0.3719, 0.3572], ["O", 0.8826, 0.3796, 0.7101], ["B", 0.3268, 0.4832, 0.8681], ["O", 0.6523, 0.2554, 0.3896], ["O", 0.4984, 0.7902, 0.8224], ["O", 0.1727, 0.3021, 0.495], ["O", 0.1337, 0.5816, 0.4618], ["B", 0.1197, 0.8159, 0.3848], ["O", 0.3551, 0.7637, 0.5629], ["O", 0.7662, 0.6804, 0.8034], ["O", 0.2472, 0.168, 0.8007], ["O", 0.8276, 0.1582, 0.8746], ["La", 0.0914, 0.4839, 0.7606], ["O", 0.8087, 0.0857, 0.5393], ["O", 0.7035, 0.0799, 0.3618], ["O", 0.77, 0.0136, 0.773], ["O", 0.4555, 0.7285, 0.673], ["O", 0.3862, 0.9942, 0.872], ["La", 0.2295, 0.5284, 0.5396], ["B", 0.3304, 0.607, 0.6814], ["O", 0.5566, 0.1415, 0.3102], ["O", 0.3286, 0.0479, 0.574], ["O", 0.3033, 0.3483, 0.8622], ["La", 0.5488, 0.2235, 0.6056], ["La", 0.1388, 0.1308, 0.5778], ["B", 0.3605, 0.6982, 0.8158], ["O", 0.7804, 0.8764, 0.6773], ["La", 0.866, 0.1255, 0.6906], ["O", 0.9884, 0.893, 0.7879], ["O", 0.2244, 0.9388, 0.7062], ["O", 0.974, 0.7184, 0.5258], ["O", 0.7694, 0.2089, 0.6096], ["O", 0.7846, 0.1071, 0.2537], ["La", 0.2355, 0.9313, 0.7943], ["O", 0.3842, 0.8268, 0.3247], ["O", 0.7137, 0.7216, 0.5336], ["O", 0.3096, 0.5527, 0.8271], ["O", 0.4629, 0.3838, 0.7917], ["O", 0.3221, 0.5093, 0.7169], ["O", 0.7041, 0.8935, 0.4482], ["O", 0.1166, 0.0448, 0.3253], ["La", 0.3161, 0.8486, 0.6371], ["O", 0.0515, 0.7244, 0.6157], ["B", 0.0956, 0.1777, 0.468], ["B", 0.2771, 0.8411, 0.3074], ["O", 0.0622, 0.2553, 0.7462], ["O", 0.5268, 0.7518, 0.2462], ["O", 0.9956, 0.2476, 0.5983], ["O", 0.7052, 0.5731, 0.435], ["La", 0.8978, 0.8432, 0.4673], ["La", 0.9906, 0.1181, 0.8203], ["O", 0.9812, 0.8833, 0.5884], ["O", 0.9841, 0.7471, 0.3994], ["B", 0.3461, 0.2997, 0.8184], ["O", 0.2837, 0.2039, 0.2427], ["La", 0.6678, 0.6622, 0.6231], ["La", 0.6441, 0.6844, 0.3053], ["La", 0.5749, 0.8344, 0.529], ["O", 0.9951, 0.1502, 0.4307], ["La", 0.6275, 0.7541, 0.75], ["B", 0.0008, 0.5013, 0.4798], ["O", 0.5503, 0.7265, 0.3831], ["O", 0.9597, 0.6706, 0.7646], ["O", 0.7951, 0.858, 0.3704], ["O", 0.3651, 0.312, 0.6152], ["La", 0.3852, 0.2076, 0.3341], ["La", 0.7499, 0.1622, 0.4579], ["O", 0.621, 0.2361, 0.5124], ["O", 0.5493, 0.4561, 0.3384], ["O", 0.8504, 0.9075, 0.2648], ["La", 0.9409, 0.4663, 0.6277], ["La", 0.9998, 0.8656, 0.6844], ["La", 0.3759, 0.0859, 0.4816], ["La", 0.3517, 0.756, 0.4169], ["O", 0.7631, 0.3086, 0.8296], ["La", 0.9351, 0.1065, 0.3362], ["B", 0.6799, 0.8304, 0.4007], ["O", 0.0067, 0.366, 0.8384], ["La", 0.2944, 0.2822, 0.7099], ["La", 0.6088, 0.046, 0.8337], ["La", 0.4552, 0.4768, 0.433], ["O", 0.2896, 0.918, 0.2635], ["O", 0.3588, 0.5368, 0.917], ["O", 0.5125, 0.2505, 0.7018], ["O", 0.4861, 0.0781, 0.7651], ["O", 0.8814, 0.444, 0.4492], ["O", 0.2353, 0.9025, 0.4129], ["O", 0.0966, 0.2658, 0.2636], ["B", 0.6398, 0.1577, 0.3532], ["La", 0.8027, 0.505, 0.3719], ["B", 0.9032, 0.745, 0.7885], ["O", 0.0877, 0.1011, 0.6683], ["O", 0.2593, 0.4882, 0.3775], ["O", 0.4123, 0.6366, 0.4793], ["B", 0.4253, 0.4119, 0.5753], ["O", 0.4353, 0.5397, 0.5843], ["B", 0.1902, 0.2368, 0.2515], ["O", 0.6568, 0.5814, 0.7053], ["O", 0.5237, 0.051, 0.6737], ["O", 0.1062, 0.1028, 0.9061], ["O", 0.373, 0.2415, 0.4188], ["B", 0.8579, 0.1817, 0.5791], ["O", 0.5002, 0.9607, 0.4665], ["H", 0.5129, 0.7126, 0.2112], ["H", 0.8254, 0.584, 0.2535], ["H", 0.8213, 0.9649, 0.245], ["H", 0.8471, 0.1787, 0.2296], ["H", 0.3605, 0.9954, 0.9078], ["H", 0.1932, 0.1936, 0.9042], ["H", 0.3687, 0.6284, 0.9209], ["H", 0.0637, 0.1023, 0.9394]]}, "structure_after_r2scan": {"lattice_angstrom": [[10.97, 0.0, 0.0], [-5.485, 9.5, 0.0], [0.0, 0.0, 25.622]], "sites_fractional": [["W", 0.1834, 0.6491, 0.0746], ["S", 0.85, 0.3162, 0.0131], ["S", 0.8498, 0.3161, 0.1361], ["W", 0.3502, 0.9824, 0.0749], ["S", 0.0168, 0.6495, 0.0133], ["S", 0.0168, 0.6492, 0.136], ["W", 0.1839, 0.1498, 0.0744], ["S", 0.8512, 0.8168, 0.0131], ["S", 0.85, 0.8153, 0.1359], ["W", 0.3492, 0.482, 0.0729], ["S", 0.0153, 0.1496, 0.0143], ["S", 0.0167, 0.1492, 0.1359], ["W", 0.5167, 0.816, 0.0738], ["S", 0.1813, 0.4824, 0.0128], ["S", 0.1847, 0.4828, 0.1356], ["W", 0.5166, 0.3164, 0.0739], ["S", 0.1843, 0.9823, 0.0136], ["S", 0.1834, 0.9834, 0.1362], ["W", 0.6848, 0.6493, 0.0741], ["S", 0.3496, 0.3152, 0.012], ["S", 0.3508, 0.318, 0.1344], ["W", 0.8493, 0.9818, 0.0748], ["S", 0.5189, 0.6504, 0.013], ["S", 0.5157, 0.647, 0.1339], ["W", 0.6839, 0.1495, 0.0745], ["S", 0.3495, 0.8159, 0.0131], ["S", 0.351, 0.8158, 0.1358], ["W", 0.85, 0.4824, 0.0745], ["S", 0.5167, 0.1487, 0.0133], ["S", 0.5171, 0.1499, 0.1359], ["W", 0.017, 0.8162, 0.0746], ["S", 0.6841, 0.4826, 0.0128], ["S", 0.683, 0.4824, 0.1356], ["W", 0.0163, 0.3169, 0.0749], ["S", 0.6839, 0.9831, 0.0129], ["S", 0.6816, 0.981, 0.1354], ["O", 0.2651, 0.7207, 0.7899], ["La", 0.7311, 0.4889, 0.516], ["O", 0.1947, 0.5859, 0.6649], ["O", 0.7218, 0.4735, 0.6074], ["La", 0.0504, 0.8929, 0.2704], ["B", 0.0014, 0.7733, 0.5733], ["La", 0.5495, 0.9904, 0.2561], ["B", 0.1221, 0.4484, 0.366], ["O", 0.1522, 0.7926, 0.3344], ["La", 0.6982, 0.4386, 0.7631], ["O", 0.8425, 0.647, 0.2855], ["B", 0.8573, 0.2796, 0.8522], ["O", 0.9656, 0.4582, 0.5315], ["O", 0.0937, 0.0732, 0.4842], ["O", 0.4633, 0.374, 0.5316], ["B", 0.4942, 0.1182, 0.7151], ["O", 0.9951, 0.3918, 0.3516], ["O", 0.8745, 0.3854, 0.7121], ["B", 0.3283, 0.4826, 0.8673], ["O", 0.6356, 0.2546, 0.3905], ["O", 0.4937, 0.7838, 0.8247], ["O", 0.176, 0.3165, 0.4947], ["O", 0.1244, 0.5867, 0.4614], ["B", 0.1171, 0.8249, 0.3858], ["O", 0.3571, 0.77, 0.5675], ["O", 0.7606, 0.6663, 0.8098], ["O", 0.2377, 0.1615, 0.8031], ["O", 0.8117, 0.1501, 0.8777], ["La", 0.0808, 0.4763, 0.7629], ["O", 0.8106, 0.0932, 0.5385], ["O", 0.7042, 0.095, 0.3557], ["O", 0.7589, 0.0093, 0.7749], ["O", 0.4498, 0.7104, 0.6776], ["O", 0.3696, 0.9759, 0.8731], ["La", 0.2215, 0.5345, 0.5399], ["B", 0.3196, 0.5929, 0.6843], ["O", 0.5751, 0.1771, 0.3043], ["O", 0.3189, 0.0543, 0.5711], ["O", 0.3006, 0.3459, 0.864], ["La", 0.538, 0.2191, 0.6068], ["La", 0.132, 0.1326, 0.5767], ["B", 0.3568, 0.6923, 0.8145], ["O", 0.7661, 0.878, 0.6759], ["La", 0.8569, 0.121, 0.6897], ["O", 0.9646, 0.8868, 0.7856], ["O", 0.2076, 0.9383, 0.7071], ["O", 0.9663, 0.7132, 0.5253], ["O", 0.761, 0.2036, 0.6108], ["O", 0.7893, 0.1201, 0.2435], ["La", 0.2161, 0.9166, 0.7941], ["O", 0.3979, 0.8603, 0.3282], ["O", 0.7053, 0.7243, 0.5381], ["O", 0.3038, 0.5464, 0.8261], ["O", 0.4563, 0.3773, 0.7925], ["O", 0.3025, 0.485, 0.7158], ["O", 0.7078, 0.9037, 0.4484], ["O", 0.1202, 0.0634, 0.3244], ["La", 0.3069, 0.839, 0.6423], ["O", 0.0443, 0.7209, 0.6153], ["B", 0.0916, 0.1949, 0.4668], ["B", 0.2849, 0.8611, 0.3086], ["O", 0.0477, 0.2448, 0.7489], ["O", 0.5227, 0.7602, 0.2453], ["O", 0.9923, 0.2567, 0.5988], ["O", 0.7016, 0.584, 0.4369], ["La", 0.8917, 0.843, 0.4705], ["La", 0.9783, 0.1124, 0.8218], ["O", 0.9847, 0.887, 0.5853], ["O", 0.9785, 0.7588, 0.3957], ["B", 0.3394, 0.2942, 0.8191], ["O", 0.2987, 0.2421, 0.2453], ["La", 0.6407, 0.652, 0.6258], ["La", 0.6398, 0.6921, 0.306], ["La", 0.5728, 0.8429, 0.5298], ["O", 0.9989, 0.1818, 0.4278], ["La", 0.6392, 0.7602, 0.7542], ["B", 0.9918, 0.5019, 0.4794], ["O", 0.5491, 0.7377, 0.3836], ["O", 0.9696, 0.6743, 0.7753], ["O", 0.7929, 0.8717, 0.3683], ["O", 0.3597, 0.3096, 0.6171], ["La", 0.3916, 0.2224, 0.3356], ["La", 0.7437, 0.1674, 0.4583], ["O", 0.6172, 0.237, 0.5136], ["O", 0.5501, 0.4682, 0.3398], ["O", 0.8512, 0.9176, 0.2618], ["La", 0.9302, 0.4631, 0.6282], ["La", 0.9796, 0.8556, 0.6824], ["La", 0.3747, 0.0963, 0.4818], ["La", 0.3458, 0.764, 0.4179], ["O", 0.7571, 0.3043, 0.8299], ["La", 0.9364, 0.1201, 0.3382], ["B", 0.6798, 0.8412, 0.4006], ["O", 0.9987, 0.3561, 0.8424], ["La", 0.2755, 0.2607, 0.7109], ["La", 0.5949, 0.0398, 0.8332], ["La", 0.4487, 0.4869, 0.4351], ["O", 0.2919, 0.9295, 0.2629], ["O", 0.3742, 0.5488, 0.9143], ["O", 0.5066, 0.2479, 0.7032], ["O", 0.4711, 0.0699, 0.7656], ["O", 0.8724, 0.4444, 0.4484], ["O", 0.2268, 0.9089, 0.4167], ["O", 0.0872, 0.2709, 0.2604], ["B", 0.6414, 0.1749, 0.3503], ["La", 0.7949, 0.5116, 0.3736], ["B", 0.8962, 0.7387, 0.7928], ["O", 0.0683, 0.0937, 0.6669], ["O", 0.2528, 0.5037, 0.3754], ["O", 0.4075, 0.6479, 0.4801], ["B", 0.4119, 0.4045, 0.5753], ["O", 0.4148, 0.5294, 0.5829], ["B", 0.1926, 0.256, 0.2533], ["O", 0.6957, 0.606, 0.7066], ["O", 0.512, 0.0453, 0.6747], ["O", 0.1143, 0.0937, 0.9046], ["O", 0.3662, 0.253, 0.4185], ["B", 0.8548, 0.1855, 0.5795], ["O", 0.4971, 0.9657, 0.4663], ["H", 0.4773, 0.7016, 0.2154], ["H", 0.821, 0.5815, 0.2571], ["H", 0.8258, 0.9801, 0.2434], ["H", 0.8786, 0.2008, 0.2346], ["H", 0.3398, 0.9982, 0.9052], ["H", 0.1957, 0.1881, 0.8984], ["H", 0.3969, 0.6456, 0.9123], ["H", 0.0734, 0.1029, 0.9368]]}, "definitions": "The barrier for holes is the channel's valence edge less the insulator's, and that for electrons is the insulator's conduction edge less the channel's. By our own rule, the glass's valence edge passes over one filled level for every 20 anions, which in oxides usually puts it 0.2 to 0.7 eV under the highest, and with nitrogen can put it further. Its conduction edge passes over up to as many empty levels that are spread over fewer than ten atoms.", "run_times": ["r²SCAN and HSE06 on the channel in our DFT code, 2 runs (3 to 12 atoms): 22 to 28 s each on 16 vCPUs (AMD EPYC, Intel Xeon).", "melt, quench and vibrations of the glass with PET-MAD, 6 runs (100 atoms): 2,052 to 2,520 s each on 4 vCPUs (AMD EPYC).", "r²SCAN relaxation of the glass in our DFT code, 6 runs (100 atoms): 241 to 827 s each on 16 vCPUs (AMD EPYC).", "levels of the glass in our DFT code, once with HSE06 and twice with dielectric-dependent PBE0, 6 runs (100 atoms): 228 to 467 s each on 16 vCPUs (AMD EPYC).", "melt and quench of the film with PET-MAD, 16 runs (127 atoms): 1,413 to 3,578 s each on 4 vCPUs (AMD EPYC).", "relaxation of the sheet on the film with PET-MAD and D3, 16 runs (163 atoms): 256 to 746 s each on 4 vCPUs (AMD EPYC, Intel Xeon).", "r²SCAN+rVV10 relaxation of the stack in our DFT code, 16 runs (163 atoms): 65 to 200 s each on 16 vCPUs (AMD EPYC)."]}